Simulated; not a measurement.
{"formula": "Ca3PdAu", "space_group": "P2_1/c", "property": "Bader charges", "method": {"name": "r²SCAN, with Bader's analysis of the density", "program": "our DFT code", "known_error": "In our tests on over 100 crystals, our DFT code's and VASP's mean charges of an element differed by 0.01 e in the median, and by about 0.3 e at most, in perchlorates, where our DFT code's match a calculation with all the electrons."}, "notes": ["A Bader charge is not an oxidation state: in a salt it's usually smaller, and in an alloy it also counts how the atoms share the space.", "Our own script averages the atoms' charges, and gives any maximum of the density on a bond between two like atoms of a non-metal or metalloid to those atoms.", "Electrons between the atoms, as in an electride, count as an atom's unless the density has a maximum there.", "The values leave out spin–orbit coupling."], "structure": {"cell": {"a": 8.949, "b": 7.593, "c": 8.284, "beta": 103.78}, "sites": [["Ca", "4e", 0.0538, 0.0033, 0.2122], ["Ca", "4e", 0.2803, 0.6464, 0.0995], ["Ca", "4e", 0.3561, 0.1903, 0.9788], ["Pd", "4e", 0.06, 0.1736, 0.524], ["Au", "4e", 0.4163, 0.5431, 0.8]], "relaxed_in": "r²SCAN", "starting_structure": "a calculated one from the Alexandria database"}, "values": {"mean_charges_e": {"Ca": 1.31, "Pd": -1.95, "Au": -1.97}, "mean_basin_volumes_Å3": {"Ca": 16.5, "Pd": 41.3, "Au": 46.0}}, "ground_state": {"method": "r²SCAN", "program": "our DFT code", "energy_above_hull_meV_per_atom": 29, "magnetic_order": "none"}, "run_times": {"this_property": ["Our DFT code, r²SCAN single point with Bader charges (20 atoms, 168 k-points): 42 s on 16 vCPUs (AMD EPYC)."]}}